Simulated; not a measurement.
{"formula": "BaLaAuSeS2", "space_group": "Cmcm", "property": "point defect", "of": {"defect": "S vacancy"}, "method": {"name": "DD-RSH-CAM supercell at one k-point, with the atoms held where r²SCAN+rVV10 left them after a search in PBEsol, and corrected for its size", "program": "VASP 6.6.1, with our DFT code for the band gap and the permittivities, and pydefect 0.10.1 for the correction", "known_error": "Seven anion vacancies' levels were 0.2 eV from measured ones on average."}, "notes": ["Charges from +2 to 0 were calculated, in a supercell of 60 atoms whose images lie 10.9 Å apart. There, at one mean-value k-point, away from Γ, VASP relaxed six defect structures with PBEsol, and then, with r²SCAN+rVV10, the best at each charge that the defect held. A relaxation stops, often at its first step in the second functional, once it is predicted to gain under 4 meV more in the first or 8 meV in the second, and that gain is counted. One that runs out of steps may have up to 50 meV left. The size correction (after Kumagai and Oba) uses a static permittivity of 12.2 to 19.1 by axis.", "The remaining notes are on the crystal's structure and ground state.", "The gap in r²SCAN+rVV10 is typically 20 to 30% too narrow, by our tests."], "caution": "Some of these results are doubtful; see the notes after them.", "values": {"host_band_gap_eV": 2.71, "stable_charges": [2, 0], "further_charges_may_be_stable": true, "transition_levels": [{"charges": "+2/0", "above_valence_band_eV": 1.11, "below_conduction_band_eV": 1.61}]}, "structure": {"cell": {"a": 4.231, "b": 13.939, "c": 10.941}, "sites": [["Ba", "4c", 0, 0.2414, 0.25], ["La", "4a", 0, 0, 0], ["Au", "4c", 0, 0.5334, 0.25], ["Se", "4c", 0, 0.9139, 0.25], ["S", "8f", 0, 0.3636, 0.5637]], "relaxed_in": "r²SCAN+rVV10", "starting_structure": "a calculated one from the Open Quantum Materials Database"}, "ground_state": {"method": "r²SCAN+rVV10", "program": "our DFT code", "energy_above_hull_meV_per_atom": 44, "magnetic_order": "none"}, "notes_on_the_results": {"notes": ["VASP then ran DD-RSH-CAM on three of the defect's structures and on the perfect cell, with the atoms held. Those are the states that were stable in r²SCAN or might become so, and the hybrid hasn't tested any other charge. The valence-band top is the perfect cell's highest level, moved by r²SCAN's step from its k-point to the true top, and the gap of 2.7 eV is DD-RSH-CAM's by our DFT code. These values leave out spin–orbit coupling, which narrows the ground state's gap by 0.02 eV. DD-RSH-CAM's share of exact exchange falls from 100% at short range to 16% at long range, which is the inverse of the crystal's electronic permittivity, and is half way between at 0.4 Å. Where a band edge is made of d levels whose shell isn't full, DD-RSH-CAM's gap can be far too wide: by 1 to 3 eV in the monoxides from MnO to NiO (Liu et al., 2020, J. Phys.: Condens. Matter 32, 015502). In our tests it is 0.7 eV too wide in TiO₂, whose shell is empty, and in LiCoO₂, whose cobalt has no moment, it is 6.5 eV where HSE06 gives 4.2.", "As the Fermi level rises through the gap, the defect's charge goes from +2 to 0. (+2/0) lies 1.11 eV above the valence-band top and 1.61 eV below the conduction-band bottom. It takes more than one electron at once, but there the charge +1 lies 0.09 eV higher, so near that a negative U isn't shown. No negative state was found to be stable in the gap.", "Counting from the valence-band top, the study from r²SCAN+rVV10's energies, in HSE06's gap of 2.4 eV, has (+2/0) at 0.64 eV. That puts (+2/0) 1.79 eV below HSE06's conduction-band bottom.", "At a charge of +2, its nearest Au (at first 2.49 Å away) moves about 0.45 Å outwards, and its 2 nearest La (at first 2.93 Å away) move about 0.2 Å outwards. At a charge of 0, its nearest Au (at first 2.49 Å away) moves about 0.85 Å inwards, and its 2 nearest La (at first 2.93 Å away) move about 0.05 Å outwards.", "Much of the conduction-band bottom lies on La, whose 4f levels r²SCAN+rVV10 misplaces, so the defect's levels are less sure than usual. No run was made at a negative charge, since the search stops where PBEsol shows no level of the defect's own for more electrons, so such a state isn't ruled out."]}, "run_times": {"this_property": ["Our DFT code, r²SCAN DFPT permittivity and Born charges with their ground state (12 atoms, 81 k-points, further k-points of its own for the field's response): 28 s on 16 vCPUs (AMD EPYC).", "Our DFT code, RPA@r²SCAN dielectric matrix at one q-point with its ground state (12 atoms, 3 k-points, 1,346 empty bands, 150 eV screening cutoff): 29 s on 16 vCPUs (AMD EPYC).", "Our DFT code, DD-RSH-CAM single point (12 atoms, 48 k-points): 2.3 min on 16 vCPUs (AMD EPYC).", "Our DFT code, DD-RSH-CAM's screened stand-in single point with band energies (12 atoms, 48 k-points, bands at 2 k-points): 2.6 min on 16 vCPUs (AMD EPYC).", "Our DFT code, r²SCAN single point, 2 runs (12 atoms): 14 s (48 k-points) and 22 s (144 k-points) on 4 vCPUs (AMD EPYC).", "Our DFT code, r²SCAN single point with band energies (12 atoms, 48 k-points, bands at 52 k-points): 9 s on 16 vCPUs (AMD EPYC).", "Our DFT code, r²SCAN single point with band energies, 2 runs (12 atoms, 48 k-points, bands at 8 k-points): 10 to 19 s each on 4 vCPUs (AMD EPYC).", "Our DFT code, HSE06 single point with band energies (12 atoms, 48 k-points, bands at 2 k-points): 3.4 min on 16 vCPUs (AMD EPYC).", "Our DFT code, r²SCAN single point with band energies (12 atoms, 81 k-points, bands at 4 k-points): 12 s on 4 vCPUs (AMD EPYC).", "Our DFT code, r²SCAN DFPT Γ-point phonons, permittivity and Born charges with their ground state (12 atoms, 81 k-points, further k-points of its own for the field's response): 57 s on 16 vCPUs (AMD EPYC).", "pydefect, finite-size charge corrections, 8 runs: 2 to 3 s each on 4 vCPUs, summing to 18 s.", "Its runs, timed or not, include those on the perfect crystal, and the semilocal search for the defect's structures."]}}